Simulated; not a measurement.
{"formula": "Dy2O3", "space_group": "Ia-3", "property": "a dopant's or impurity's charge states, levels and formation energy", "of": {"defect": "Mo on Dy's site", "site": ["Dy", "8a", 0, 0, 0]}, "series": ["Guests on Dy's site in Dy2O3 (Ia-3)", "Mo on Dy's site in different crystals"], "results": {"r²SCAN": {"method": {"name": "r²SCAN supercell at one k-point, searched from several starting structures in PBEsol, corrected for its size, and set against HSE06's band edges, with the energies of the states that are stable or nearly so from a larger supercell of 160 atoms", "program": "VASP 6.6.1 for the supercells and the alignment of the band edges, and our DFT code for the host's permittivities, gap in HSE06 and competing phases, with our own scripts for the search, the relaxations and the size correction", "known_error": "As it's run here, against 33 measured levels of 4d and 5d metals on a site (21 in Si or Ge), this method was 0.18 eV off on average, or 14% of the gap (35% at worst), and mostly too high, where guessing mid-gap is 26% off. Any that it didn't find in the gap (5) count as at its edge. That passed our mark. The tests of the method as it's run here weren't blind: the calculation, and our rules for which values count, were refined after results on those cases had been seen, though nothing was fitted to them. Formation energies were checked only for 8 interstitial 3d metals in Si, and were 0.43 eV (16%) from measured ones on average, and mostly too low.", "formation_energies": "They are VASP's, all lowered by 0.26 eV, which is our DFT code's difference from it on single points at a charge of +2, each with its own elements. That is because VASP's PAW files here are lighter. For these runs in our DFT code, VASP's structures were stretched evenly by 0.67% in length, to its own lattice for this crystal."}, "values": {"host_band_gap_in_HSE06_eV": 5.45, "stable_charges": [3, 2, 1, 0, -1], "transition_levels": [{"charges": "+3/+2", "above_valence_band_eV": 2.08, "below_conduction_band_eV": 3.37}, {"charges": "+2/+1", "above_valence_band_eV": 2.77, "below_conduction_band_eV": 2.68}, {"charges": "+1/0", "above_valence_band_eV": 3.29, "below_conduction_band_eV": 2.16}, {"charges": "0/-1", "above_valence_band_eV": 5.43, "below_conduction_band_eV": 0.03}], "formation_energy_with_fermi_level_at_valence_band_top_eV": {"+3": -6.77, "+2": -4.69, "+1": -1.92, "0": 1.37, "-1": 6.8}, "formation_energy_with_fermi_level_in_mid_gap_eV": 0.76, "growth_for_these_energies": {"favours_the_defect": "most", "chemical_potentials_from_elements_at_0_K_eV": {"Mo": -0.26, "Dy": -4.51}, "in_equilibrium_with": ["solid Dy₄Mo₄O₁₁ from the Materials Project", "solid Dy₅Mo₂O₁₂ from the Materials Project"]}, "unpaired_electrons_outside_4f_shells": {"+3": 0, "+2": 1, "+1": 2, "0": 3, "-1": 2}, "capture_of_a_carrier": {"charge_before": 1, "captures": "hole", "zero_phonon_line_eV": 2.78, "relaxation_energy_eV": 0.89, "mean_phonon_energy_meV": 70, "huang_rhys_factor": 12.8, "classical_barrier_to_nonradiative_capture_eV": 1.0, "emission_peak_if_radiative_eV": 1.89, "emission_width_at_300_K_eV": 0.63}}, "bader_charges": {"method": "Bader's partition of r²SCAN's density in our DFT code, on VASP's structures and spins, in units of e. They are usually much smaller than formal charges. For these runs in our DFT code, VASP's structures were stretched evenly by 0.67% in length, to its own lattice for this crystal.", "by_the_cell's_charge": {"+3": {"guest": 2.87, "atom_that_it_replaces": 2.17, "nearest_neighbours": [{"element": "O", "count": 6, "mean_charge": -1.26, "in_the_perfect_crystal": -1.44}]}, "+2": {"guest": 2.59, "atom_that_it_replaces": 2.17, "nearest_neighbours": [{"element": "O", "count": 6, "mean_charge": -1.31, "in_the_perfect_crystal": -1.44}]}, "+1": {"guest": 2.27, "atom_that_it_replaces": 2.17, "nearest_neighbours": [{"element": "O", "count": 6, "mean_charge": -1.36, "in_the_perfect_crystal": -1.44}]}, "0": {"guest": 1.86, "atom_that_it_replaces": 2.17, "nearest_neighbours": [{"element": "O", "count": 6, "mean_charge": -1.39, "in_the_perfect_crystal": -1.44}]}, "−1": {"guest": 1.45, "atom_that_it_replaces": 2.17, "nearest_neighbours": [{"element": "O", "count": 6, "mean_charge": -1.4, "in_the_perfect_crystal": -1.44}]}}}, "second_code": {"method": "Our DFT code repeated the stable states in r²SCAN as single points on VASP's structures and spins, with its own PAW files and its own energies of the elements. It then searched each for a lower electronic state, with the spin free and the atoms held. The structures, the band edges, any change in a larger supercell and any hydrogen-like estimate are taken from the first calculation, so those aren't checked. For these runs in our DFT code, VASP's structures were stretched evenly by 0.67% in length, to its own lattice for this crystal.", "levels_above_valence_band": {"(+3/+2)": {"VASP_eV": 2.08, "dft_eV": 2.09, "difference_as_percent_of_the_gap": 0.3}, "(+2/+1)": {"VASP_eV": 2.77, "dft_eV": 2.76, "difference_as_percent_of_the_gap": -0.2}, "(+1/0)": {"VASP_eV": 3.29, "dft_eV": 3.29, "difference_as_percent_of_the_gap": 0.0}, "(0/−1)": {"VASP_eV": 5.43, "dft_eV": 5.42, "difference_as_percent_of_the_gap": -0.1}}, "formation_energy_from_the_elements_in_mid_gap": {"VASP_eV": 5.26, "dft_eV": 5.01, "difference_as_percent": -4.9}, "search_by_charge": {"+3": "It found no state more than 0.05 eV lower.", "+2": "It found no state more than 0.05 eV lower.", "+1": "It found no state more than 0.05 eV lower.", "0": "It found no state more than 0.05 eV lower.", "−1": "It found no state more than 0.05 eV lower."}}, "g0w0": {"method": "Our DFT code ran G₀W₀ from r²SCAN, without spin–orbit coupling, on the host's own cell, with a k-mesh of 2×2×2, and on the defect's closed shells, with the supercell's 80 sites and one k-point. A closed shell's quasiparticle gives the level with the atoms held, and our own code corrects that for the cell's size, taking its charge as a point. VASP's energy of the relaxation that follows is added where an electron leaves, and subtracted where one arrives. A level that takes several electrons at once is the mean of its steps. These levels weren't converged in the cell's size or checked against measurements, and a d or f level can depend strongly on the functional from which G₀W₀ starts.", "host's_gap_eV": 5.9, "levels": {"(+3/+2)": {"r²SCAN's_level_as_percent_of_HSE06's_gap": 38, "G₀W₀'s_level_above_its_valence_band_eV": 2.04, "as_percent_of_its_gap": 35, "steps": [{"from_charge": 3, "to_charge": 2, "G₀W₀'s_level_with_the_atoms_held_eV": 2.9, "r²SCAN's_relaxation_energy_eV": 0.85, "change_in_a_larger_supercell_eV": -0.01}]}}}}, "HSE06": {"method": {"name": "HSE06 supercell at one k-point, with the atoms relaxed from where r²SCAN left them after a search in PBEsol, and corrected for its size, with r²SCAN's changes of energy in a larger supercell of 160 atoms", "program": "Our DFT code, after the semilocal runs in VASP 6.6.1, with our own scripts for the search, the relaxations and the size correction", "known_error": "As it's run here, against 33 measured levels of 4d and 5d metals on a site (21 in Si or Ge), this method was 0.12 eV off on average, or 10% of the gap (32% at worst), and mostly too high, where guessing mid-gap is 26% off. Any that it didn't find in the gap (6) count as at its edge. That passed our mark. The tests of the method as it's run here weren't blind: the calculation, and our rules for which values count, were refined after results on those cases had been seen, though nothing was fitted to them."}, "values": {"host_band_gap_eV": 5.46, "stable_charges": [3, 2, 1, 0], "transition_levels": [{"charges": "+3/+2", "above_valence_band_eV": 1.85, "below_conduction_band_eV": 3.61}, {"charges": "+2/+1", "above_valence_band_eV": 2.62, "below_conduction_band_eV": 2.85}, {"charges": "+1/0", "above_valence_band_eV": 3.28, "below_conduction_band_eV": 2.18}], "capture_of_a_carrier": {"charge_before": 2, "captures": "electron", "zero_phonon_line_eV": 2.85, "relaxation_energy_eV": 1.03, "mean_phonon_energy_meV": 78, "huang_rhys_factor": 13.2, "classical_barrier_to_nonradiative_capture_eV": 0.8, "emission_peak_if_radiative_eV": 1.81, "emission_width_at_300_K_eV": 0.7}}}, "DD-RSH-CAM": {"method": {"name": "DD-RSH-CAM supercell at one k-point, with the atoms relaxed from where r²SCAN left them after a search in PBEsol, and corrected for its size, with r²SCAN's changes of energy in a larger supercell of 160 atoms", "program": "Our DFT code, after the semilocal runs in VASP 6.6.1, with our own scripts for the search, the relaxations and the size correction", "known_error": "As it's run here, against 31 measured levels of 4d and 5d metals on a site (21 in Si or Ge), this method was 0.17 eV off on average, or 13% of the gap (32% at worst), and mostly too high, where guessing mid-gap is 25% off. Any that it didn't find in the gap (6) count as at its edge. That passed our mark. It gave no value for 2 more. The tests of the method as it's run here weren't blind: the calculation, and our rules for which values count, were refined after results on those cases had been seen, though nothing was fitted to them."}, "values": {"host_band_gap_eV": 6.73, "stable_charges": [3, 2, 1, 0, -1], "transition_levels": [{"charges": "+3/+2", "above_valence_band_eV": 2.47, "below_conduction_band_eV": 4.25}, {"charges": "+2/+1", "above_valence_band_eV": 3.3, "below_conduction_band_eV": 3.42}, {"charges": "+1/0", "above_valence_band_eV": 4.03, "below_conduction_band_eV": 2.69}, {"charges": "0/-1", "above_valence_band_eV": 6.56, "below_conduction_band_eV": 0.16}], "capture_of_a_carrier": {"charge_before": 2, "captures": "electron", "zero_phonon_line_eV": 3.42, "relaxation_energy_eV": 1.12, "mean_phonon_energy_meV": 81, "huang_rhys_factor": 13.8, "classical_barrier_to_nonradiative_capture_eV": 1.19, "emission_peak_if_radiative_eV": 2.31, "emission_width_at_300_K_eV": 0.74}}}}, "agreement": "The functionals r²SCAN, HSE06 and DD-RSH-CAM agree that this defect can turn positive (a donor level), but not on whether it can also turn negative (an acceptor level): in r²SCAN and DD-RSH-CAM it is stable at a charge of +3, +2, +1, 0 and −1; in HSE06 at +3, +2, +1 and 0. A level counts here however deep it is, and needn't dope the crystal. Of the levels that can be compared, (+3/+2) differs most: r²SCAN, HSE06 and DD-RSH-CAM put it 38%, 34% and 37% of the way up their gaps, and differ by 4% of the gap. These results aren't independent: the hybrids start from r²SCAN's structures and spins, or from each other's, and try no other charge, and r²SCAN takes HSE06's band edges.", "formation_energy_from_the_elements_in_mid_gap": {"about": "The guest comes from its element at 0 K, and any atom that it replaces returns to its own, so no compound limits their chemical potentials. The Fermi level is in the middle of HSE06's gap, and each method has its own lowest charge there. The elements have r²SCAN's structures and magnetic orders in each method, but for weak moments and moves worth under 0.05 eV, and any change that r²SCAN found in a larger supercell is added in each. Unless it's noted otherwise, the r²SCAN and rev-vdW-DF2 values are VASP's, shifted by our DFT code's difference from it on single points in r²SCAN. The HSE06 value comes from the same code and supercells as its levels, with no dispersion forces. The rev-vdW-DF2 value comes from single points in VASP on r²SCAN's structures and spins, at each charge within 0.5 eV of the lowest in r²SCAN. HSE06's and rev-vdW-DF2's formation energies haven't been checked against measurements. The shift of VASP's values is 0.26 eV downwards. The 4f electrons of Dy are held in the core, in the metal too, which may move all these values alike by some tenths of an eV.", "r²SCAN": {"program": "VASP, shifted towards our DFT code", "charge": 2, "energy_eV": 5.01}, "HSE06": {"no_value": "It isn't settled in this method."}, "rev-vdW-DF2": {"program": "VASP, shifted towards our DFT code", "charge": 2, "energy_eV": 4.96}, "agreement": {"on_the_sign": "they agree", "spread_eV": 0.05, "spread_as_percent_of_the_mean_size": 1}}, "explaining_quantities": {"about": "These are for the first supercell, and the charges that came out stable, except those whose energy is only an estimate. Each functional relaxes from the last one's structure, and stops once it's predicted to gain under 8 meV more (16 in r²SCAN, after its first step), so distances may be a few hundredths of an Å off its own minimum, or still the last one's. One k-point can split bonds that should be equal, by as much as 6% for a soft centre in a narrow gap, and so a splitting of that size doesn't show a real distortion. A guest's move off its site may be false too. Orbitals are Kohn–Sham ones at the supercell's one k-point, which misses the band edges, and count from that functional's own valence-band top with no correction for the cell's charge, so they aren't transition levels. The nearest atoms needn't all be bonded.", "host_band_edges_on_r²SCAN's_structure_with_the_mean_potentials_aligned": {"r²SCAN": {"valence_band_top_eV": 0.0, "conduction_band_bottom_eV": 4.52}, "HSE06": {"valence_band_top_eV": -0.75, "conduction_band_bottom_eV": 4.7}}, "host_static_permittivity_in_r²SCAN_principal_values": [12.7, 12.7, 12.7], "r²SCAN": {"moments_and_shares": "within VASP's atomic spheres", "nearest_atoms_of_the_replaced_atom_Å": {"O": [2.28, 2.28, 2.28, 2.28, 2.28, 2.28]}, "by_charge": {"+3": {"no_atom_moved_in_this_functional": true, "nearest_atoms_Å": {"O": [1.95, 1.95, 1.95, 1.96, 1.96, 1.96]}, "guest_off_its_site_Å": 0.0, "largest_move_of_a_host_atom_Å": 0.37, "the_cell's_moment_μB": 0, "highest_filled_orbital": {"eV": -0.13, "percent_on_the_guest": 0}, "lowest_empty_orbital": {"eV": 2.12, "percent_on_the_guest": 70}}, "+2": {"no_atom_moved_in_this_functional": true, "nearest_atoms_Å": {"O": [2.02, 2.02, 2.02, 2.02, 2.02, 2.02]}, "guest_off_its_site_Å": 0.0, "largest_move_of_a_host_atom_Å": 0.28, "the_cell's_moment_μB": 1, "moment_on_the_guest_μB": 0.84, "highest_filled_orbital": {"eV": 1.74, "percent_on_the_guest": 67}, "lowest_empty_orbital": {"eV": 2.55, "percent_on_the_guest": 74}}, "+1": {"nearest_atoms_Å": {"O": [2.08, 2.08, 2.08, 2.08, 2.12, 2.12]}, "guest_off_its_site_Å": 0.0, "largest_move_of_a_host_atom_Å": 0.22, "the_cell's_moment_μB": 2, "moment_on_the_guest_μB": 1.7, "highest_filled_orbital": {"eV": 2.29, "percent_on_the_guest": 72}, "lowest_empty_orbital": {"eV": 2.85, "percent_on_the_guest": 76}}, "0": {"nearest_atoms_Å": {"O": [2.19, 2.19, 2.19, 2.19, 2.19, 2.19]}, "guest_off_its_site_Å": 0.0, "largest_move_of_a_host_atom_Å": 0.1, "the_cell's_moment_μB": 3, "moment_on_the_guest_μB": 2.54, "highest_filled_orbital": {"eV": 2.51, "percent_on_the_guest": 77}, "lowest_empty_orbital": {"eV": 4.85, "percent_on_the_guest": 21}}, "-1": {"nearest_atoms_Å": {"O": [2.23, 2.23, 2.23, 2.29, 2.29, 2.29]}, "guest_off_its_site_Å": 0.15, "largest_move_of_a_host_atom_Å": 0.11, "the_cell's_moment_μB": 2, "moment_on_the_guest_μB": 2.04, "highest_filled_orbital": {"eV": 4.04, "percent_on_the_guest": 58}, "lowest_empty_orbital": {"eV": 4.89, "percent_on_the_guest": 2}}}}, "HSE06": {"moments_and_shares": "Hirshfeld's and Voronoi's, in our DFT code", "nearest_atoms_of_the_replaced_atom_Å": {"O": [2.28, 2.28, 2.28, 2.28, 2.28, 2.28]}, "by_charge": {"+3": {"nearest_atoms_Å": {"O": [1.93, 1.93, 1.93, 1.93, 1.93, 1.93]}, "guest_off_its_site_Å": 0.0, "largest_move_of_a_host_atom_Å": 0.4, "the_cell's_moment_μB": 0, "highest_filled_orbital": {"eV": -0.13, "percent_on_the_guest": 0}, "lowest_empty_orbital": {"eV": 3.35, "percent_on_the_guest": 60}}, "+2": {"nearest_atoms_Å": {"O": [1.99, 1.99, 1.99, 1.99, 1.99, 1.99]}, "guest_off_its_site_Å": 0.0, "largest_move_of_a_host_atom_Å": 0.31, "the_cell's_moment_μB": 1, "moment_on_the_guest_μB": 0.79, "highest_filled_orbital": {"eV": 1.65, "percent_on_the_guest": 57}, "lowest_empty_orbital": {"eV": 3.85, "percent_on_the_guest": 63}}, "+1": {"nearest_atoms_Å": {"O": [2.04, 2.05, 2.05, 2.05, 2.12, 2.12]}, "guest_off_its_site_Å": 0.0, "largest_move_of_a_host_atom_Å": 0.26, "the_cell's_moment_μB": 2, "moment_on_the_guest_μB": 1.62, "highest_filled_orbital": {"eV": 2.21, "percent_on_the_guest": 62}, "lowest_empty_orbital": {"eV": 4.32, "percent_on_the_guest": 66}}, "0": {"nearest_atoms_Å": {"O": [2.17, 2.17, 2.17, 2.17, 2.17, 2.17]}, "guest_off_its_site_Å": 0.0, "largest_move_of_a_host_atom_Å": 0.12, "the_cell's_moment_μB": 3, "moment_on_the_guest_μB": 2.47, "highest_filled_orbital": {"eV": 2.63, "percent_on_the_guest": 67}, "lowest_empty_orbital": {"eV": 5.82, "percent_on_the_guest": 1}}}}, "DD-RSH-CAM": {"moments_and_shares": "Hirshfeld's and Voronoi's, in our DFT code", "nearest_atoms_of_the_replaced_atom_Å": {"O": [2.28, 2.28, 2.28, 2.28, 2.28, 2.28]}, "by_charge": {"+3": {"nearest_atoms_Å": {"O": [1.91, 1.91, 1.91, 1.91, 1.91, 1.91]}, "guest_off_its_site_Å": 0.0, "largest_move_of_a_host_atom_Å": 0.41, "the_cell's_moment_μB": 0, "highest_filled_orbital": {"eV": -0.13, "percent_on_the_guest": 0}, "lowest_empty_orbital": {"eV": 4.82, "percent_on_the_guest": 60}}, "+2": {"nearest_atoms_Å": {"O": [1.98, 1.98, 1.98, 1.98, 1.98, 1.98]}, "guest_off_its_site_Å": 0.0, "largest_move_of_a_host_atom_Å": 0.32, "the_cell's_moment_μB": 1, "moment_on_the_guest_μB": 0.81, "highest_filled_orbital": {"eV": 1.46, "percent_on_the_guest": 54}, "lowest_empty_orbital": {"eV": 5.39, "percent_on_the_guest": 63}}, "+1": {"nearest_atoms_Å": {"O": [2.03, 2.03, 2.03, 2.04, 2.1, 2.11]}, "guest_off_its_site_Å": 0.0, "largest_move_of_a_host_atom_Å": 0.27, "the_cell's_moment_μB": 2, "moment_on_the_guest_μB": 1.65, "highest_filled_orbital": {"eV": 2.08, "percent_on_the_guest": 61}, "lowest_empty_orbital": {"eV": 5.94, "percent_on_the_guest": 65}}, "0": {"nearest_atoms_Å": {"O": [2.16, 2.16, 2.16, 2.16, 2.16, 2.16]}, "guest_off_its_site_Å": 0.0, "largest_move_of_a_host_atom_Å": 0.13, "the_cell's_moment_μB": 3, "moment_on_the_guest_μB": 2.51, "highest_filled_orbital": {"eV": 2.52, "percent_on_the_guest": 67}, "lowest_empty_orbital": {"eV": 7.12, "percent_on_the_guest": 1}}, "-1": {"nearest_atoms_Å": {"O": [2.16, 2.16, 2.16, 2.19, 2.19, 2.19]}, "guest_off_its_site_Å": 0.08, "largest_move_of_a_host_atom_Å": 0.17, "the_cell's_moment_μB": 2, "moment_on_the_guest_μB": 2.42, "highest_filled_orbital": {"eV": 5.09, "percent_on_the_guest": 8}, "lowest_empty_orbital": {"eV": 7.12, "percent_on_the_guest": 1}}}}}, "structure": {"host": {"relaxed_in": "r²SCAN", "relaxed_by": "VASP 6.6.1", "cell": {"a": 10.599}, "sites": [["Dy", "8a", 0, 0, 0], ["Dy", "24d", 0.2823, 0, 0.25], ["O", "48e", 0.0986, 0.1412, 0.6295]], "starting_structure": "a calculated one from the Materials Project"}, "defect_in_r²SCAN": {"supercell_vectors_Å": [[0.0, 0.0, -10.599], [0.0, 10.599, 0.0], [10.599, 0.0, 0.0]], "the_16_nearest_atoms_from_the_guest_by_charge_Å": {"+3": [["O", -0.76, 1.31, 1.23], ["O", -1.23, 0.75, -1.31], ["O", 1.31, 1.23, -0.76], ["O", -1.31, -1.24, 0.76], ["O", 1.24, -0.76, 1.31], ["O", 0.77, -1.31, -1.24], ["Dy", -2.29, -0.02, 2.66], ["Dy", -2.66, 2.29, 0.02], ["Dy", 0.02, -2.67, 2.29], ["Dy", -0.02, 2.67, -2.3], ["Dy", 2.29, 0.02, -2.67], ["Dy", 2.67, -2.29, -0.02], ["Dy", -2.67, -3.01, -0.07], ["Dy", 0.07, 2.68, 3.01], ["Dy", -3.01, -0.07, -2.68], ["Dy", 3.01, 0.06, 2.67]], "+2": [["O", -0.84, 1.34, 1.26], ["O", -1.26, 0.84, -1.34], ["O", 1.34, 1.26, -0.84], ["O", 1.26, -0.84, 1.34], ["O", 0.84, -1.34, -1.26], ["O", -1.34, -1.26, 0.84], ["Dy", -2.65, 2.28, 0.02], ["Dy", 2.65, -2.28, -0.02], ["Dy", -0.02, 2.65, -2.28], ["Dy", 2.28, 0.02, -2.65], ["Dy", -2.28, -0.02, 2.65], ["Dy", 0.02, -2.65, 2.28], ["Dy", 2.99, 0.05, 2.66], ["Dy", 2.66, 2.99, 0.05], ["Dy", 0.05, 2.66, 2.99], ["Dy", -2.99, -0.05, -2.66]], "+1": [["O", 1.38, 1.27, -0.88], ["O", 1.3, -0.89, 1.35], ["O", -1.38, -1.28, 0.89], ["O", -1.3, 0.89, -1.36], ["O", -0.93, 1.39, 1.3], ["O", 0.93, -1.4, -1.3], ["Dy", -0.02, 2.62, -2.27], ["Dy", 0.02, -2.62, 2.27], ["Dy", 2.27, 0.01, -2.64], ["Dy", -2.28, -0.01, 2.64], ["Dy", -2.64, 2.29, 0.03], ["Dy", 2.64, -2.29, -0.02], ["Dy", 0.02, 2.64, 2.98], ["Dy", -0.03, -2.64, -2.98], ["Dy", 2.64, 2.99, 0.04], ["Dy", -2.65, -2.99, -0.04]], "0": [["O", -0.98, 1.44, 1.34], ["O", -1.34, 0.98, -1.44], ["O", 1.34, -0.98, 1.43], ["O", 0.98, -1.44, -1.34], ["O", -1.44, -1.34, 0.98], ["O", 1.44, 1.34, -0.98], ["Dy", -2.27, -0.01, 2.62], ["Dy", -2.63, 2.27, 0.01], ["Dy", 2.62, -2.27, -0.01], ["Dy", 0.01, -2.62, 2.27], ["Dy", -0.01, 2.62, -2.27], ["Dy", 2.27, 0.01, -2.62], ["Dy", 2.98, 0.01, 2.64], ["Dy", 0.01, 2.64, 2.98], ["Dy", 2.64, 2.98, 0.01], ["Dy", -2.98, -0.01, -2.64]], "-1": [["O", -1.18, 1.4, 1.28], ["O", 1.28, -1.18, 1.4], ["O", 1.4, 1.28, -1.18], ["O", 0.95, -1.52, -1.42], ["O", -1.42, 0.95, -1.52], ["O", -1.52, -1.42, 0.95], ["Dy", -2.37, -0.09, 2.54], ["Dy", 2.54, -2.37, -0.09], ["Dy", -0.09, 2.54, -2.37], ["Dy", 2.21, -0.08, -2.72], ["Dy", -2.72, 2.21, -0.08], ["Dy", -0.08, -2.72, 2.21], ["Dy", 2.85, -0.03, 2.49], ["Dy", 2.49, 2.85, -0.03], ["Dy", -0.03, 2.49, 2.85], ["Dy", -3.04, -0.08, -2.7]]}}}, "notes": {"on all the methods": ["Charges from +3 to −1 were calculated, in a supercell of 80 atoms whose images lie 10.6 Å apart. There, at one mean-value k-point, away from Γ, VASP relaxed 94 defect structures with PBEsol, and then, with r²SCAN, the best at each charge that the defect held. A relaxation stops, often at its first step in the second functional, once it is predicted to gain under 4 meV more in the first or 8 meV in the second (16 after its first step), and that gain is counted. One that runs out of steps may have up to 50 meV left. The size correction (after Kumagai and Oba) uses a static permittivity of 12.7. Of the structures in PBEsol, 28 began from random distortions on the reported site, at charges of +3, +2, +1, 0 and −1. Where PBEsol left other forms near the best there, the lowest few were relaxed in r²SCAN too. That stage found no clearly lower state that is counted. Each of two sites of Dy had its own search through the charges. The numbers here are for the site Dy1, on which the defect costs least in r²SCAN, to within 0.05 eV, at a charge of 0.", "The levels on the other site are only for information, and are from r²SCAN's energies in the first supercell, counted from HSE06's valence-band top. On Dy2 it costs 0.10 eV less in mid-gap, and has (+3/+2) at 2.27 eV; (+2/+1) at 2.90 eV; (+1/0) at 3.73 eV; (0/−1) at 4.95 eV; (−1/−2) at 5.14 eV.", "Only the nearest neighbours are listed, so longer bonds may be left out.", "An element's sites are numbered in the order in which the structure lists them.", "Every value leaves out spin–orbit coupling, which in r²SCAN narrows the host's gap by 0.02 eV (0%).", "The host was relaxed with its symmetry kept. On a coarser k-mesh that both codes took, VASP's gap with the supercell's PAW files differs from our DFT code's in HSE06 by +0.041 eV (+0.7%), and in DD-RSH-CAM by +0.044 eV (+0.7%). The conduction-band bottom is set by our DFT code's gap, so depths below it from VASP's cells would change by as much against VASP's own.", "DD-RSH-CAM's share of exact exchange comes from the electronic permittivity in r²SCAN, and wasn't made self-consistent. Fitted to the screening in the random-phase approximation on r²SCAN's bands, its inverse range is 1.41 Å⁻¹.", "The search can still miss a lower structure. In 91 settled defects of a random sample, twelve further random starting structures at each charge that they held lowered the least energy at some Fermi level by over 0.1 eV in 11, in r²SCAN's first supercell. The median of those falls was 0.4 eV (17% of the gap), and the largest 1.9 eV. Counting unstable charges too, 27 of 424 states fell by over 0.1 eV. This record's values include no such further random structures.", "Our DFT code ran the hybrids, and any G₀W₀, on VASP's lattice, where its own r²SCAN has this crystal under a pressure of 3.3 GPa. ", "To scale any error here, 0.1 eV is 1.8% of this crystal's gap in HSE06. The tests and other runs of ours that the methods' notes cite mostly used earlier builds of the programs."], "on r²SCAN": ["Aligned by the mean electrostatic potential, HSE06's valence-band top lies 0.75 eV below r²SCAN's, and its conduction-band bottom 0.18 eV above r²SCAN's, whose gap is 4.52 eV with the supercell's settings. The 4f electrons of Dy are held in the core, so any band edge, level or trapping that they would bring is left out. Unless it is said below, a deep level stays put while those edges move, so its depth changes by that edge's shift.", "With r²SCAN, VASP also relaxed the states that are stable or nearly so in a larger supercell, of 160 atoms whose images lie 15.0 Å apart, and corrected them likewise. That changed their energies by −0.01 eV at +3, −0.02 eV at +2, 0.00 eV at +1, 0.00 eV at 0 and +0.02 eV at −1. The results include those changes, while the structures and the relaxation that follows a capture are the first cell's. Any other charge takes the change of the nearest one that was repeated. Counting from the valence-band top, the first cell alone gave (+3/+2) at 2.09 eV; (+2/+1) at 2.76 eV; (+1/0) at 3.29 eV; (0/−1) at 5.41 eV.", "At a charge of +3, it has 6 O at 1.95 Å, where Dy had 6 O at 2.28 Å. At a charge of +2, with one unpaired electron and 87% of the atoms' spin on one Mo, it has 6 O at 2.02 Å, where Dy had 6 O at 2.28 Å. At a charge of +1, with two unpaired electrons and 90% of the atoms' spin on one Mo, it has 6 O at 2.08 to 2.12 Å, where Dy had 6 O at 2.28 Å. At a charge of 0, with three unpaired electrons and 91% of the atoms' spin on one Mo, it has 6 O at 2.19 Å, where Dy had 6 O at 2.28 Å. At a charge of −1, with two unpaired electrons and 89% of the atoms' spin on one Mo, it has 6 O at 2.23 to 2.29 Å, where Dy had 6 O at 2.28 Å.", "At a charge of +1 the defect can capture a hole from the valence-band top, which frees 2.78 eV. The atoms then move, by 1.4 amu^½ Å in mass-weighted distance, and give 0.89 eV to phonons, so the emission peaks at 1.89 eV. Of that relaxation, 0.31 eV is the correction for the cell's size, mostly for the ions' polarisation beyond it. The motion and its forces are only those within the cell. By the forces that set off that motion, the phonons' mean energy is 70 meV, and so the Huang–Rhys factor is 13. That makes the band 0.59 eV wide at half its height in the cold, and 0.63 eV at 300 K. The two states' parabolas cross 1.00 eV up, which is the classical barrier to capture without light. Any error in HSE06's gap passes into these energies. Stiff modes rule the phonons' mean energy, so the Huang–Rhys factor is a lower bound. This isn't the light of a transition within Mo's own d or f shells, which wasn't calculated. The hole is taken from its band's edge, though by this method it first traps itself in this crystal, by 0.48 eV, which would lower the zero-phonon line by as much. In our tests of an earlier version of this method in GaN, emission peaks were 0.15 to 0.9 eV too low, or 4 to 26% of its gap.", "Where Mo has a partly filled d or f shell, its levels are less sure, since r²SCAN misplaces such a shell.", "O₂ is taken as no richer than at 1000 K and 1 bar, and all else is at 0 K. With the Fermi level less than 2.35 eV above the valence-band top its energy is below zero, so it would form until it had pushed the Fermi level back.", "The level (0/−1) lies inside r²SCAN's own conduction band, and would leave the gap if it moved with that edge to HSE06's. The level (0/−1) lies so near the conduction-band bottom that the charge −1 may not be stable. HSE06 often makes so wide a gap too narrow, by a few tenths of an eV or, in the widest, by over 2 eV, so levels may lie further from one edge or both than is given, and one just inside the true gap may be missed. The edges' error also passes into the formation energies of charged states, and of those with a shallow or localised carrier.", "The chemical potentials rest on energies at 0 K in r²SCAN, by our DFT code, of the elements, the host and any competing phases, each relaxed within its symmetry and searched for lower magnetic states in small cells. Those phases were picked from lists of known and predicted crystals by earlier calculations and learned potentials' estimates, so one may have been missed. Unmeasured cells that seem to be only the host with a little of the guest weren't counted.", "In our DFT code's runs too the 4f electrons of Dy were held in the core, which can put a potential that is counted from the metal some tenths of an eV off."], "on HSE06": ["Our DFT code then relaxed the perfect cell and five of the defect's structures in HSE06, on the same lattice. The perfect cell's atoms hardly moved. The valence-band top and the gap of 5.46 eV are HSE06's by our DFT code for the crystal's own cell, whose atoms were relaxed likewise, but on a k-mesh and with its symmetry kept. That widened the gap by 0.01 eV. The 4f electrons of Dy are held in the core, so any band edge, level or trapping that they would bring is left out.", "At each structure's end our DFT code searched for a lower electronic state, with the net spin free. The atoms were held in that search, so it can miss a state that is lower only once they have moved. For the states that count it found none more than 0.03 eV lower.", "With r²SCAN, VASP also relaxed the states that are stable or nearly so in a larger supercell, of 160 atoms whose images lie 15.0 Å apart, and corrected them likewise. That changed their energies by −0.01 eV at +3, −0.02 eV at +2, 0.00 eV at +1, 0.00 eV at 0 and +0.02 eV at −1. HSE06 wasn't run in that cell, and its energies at those charges are given the same changes. Any other charge takes the change of the nearest one that was repeated.", "As the Fermi level rises through the gap, the defect's charge goes from +3 to +2, then +1, then 0. (+3/+2) lies 1.85 eV above the valence-band top and 3.61 eV below the conduction-band bottom. (+2/+1) lies 2.62 eV above the valence-band top and 2.85 eV below the conduction-band bottom. (+1/0) lies 3.28 eV above the valence-band top and 2.18 eV below the conduction-band bottom. No negative state was found to be stable in the gap (though the crossing (0/−1) lies only 0.11 eV inside the conduction band).", "Counting from the valence-band top, the study from r²SCAN's energies, in HSE06's gap of 5.45 eV on r²SCAN's structure, has (+3/+2) at 2.08 eV; (+2/+1) at 2.78 eV; (+1/0) at 3.29 eV; (0/−1) at 5.43 eV.", "At a charge of +3, it has 6 O at 1.93 Å, where Dy had 6 O at 2.28 Å. At a charge of +2, with one unpaired electron and 79% of the atoms' spin on one Mo, it has 6 O at 1.99 Å, where Dy had 6 O at 2.28 Å. At a charge of +1, with two unpaired electrons and 81% of the atoms' spin on one Mo, it has 6 O at 2.04 to 2.12 Å, where Dy had 6 O at 2.28 Å. At a charge of 0, with three unpaired electrons and 82% of the atoms' spin on one Mo, it has 6 O at 2.17 Å, where Dy had 6 O at 2.28 Å.", "The defect's own relaxation in HSE06 gained 0.08 eV at +3, 0.05 eV at +2, 0.04 eV at +1, 0.03 eV at 0 and 0.02 eV at −1.", "At a charge of +2 the defect can capture an electron from the conduction-band bottom, which frees 2.85 eV. The atoms then move, by 1.4 amu^½ Å in mass-weighted distance, and give 1.03 eV to phonons, so the emission peaks at 1.81 eV. Of that relaxation, 0.32 eV is the correction for the cell's size, mostly for the ions' polarisation beyond it. The motion and its forces are only those within the cell. By the forces that set off that motion, the phonons' mean energy is 78 meV, and so the Huang–Rhys factor is 13. That makes the band 0.67 eV wide at half its height in the cold, and 0.70 eV at 300 K. The two states' parabolas cross 0.80 eV up, which is the classical barrier to capture without light. Any error in HSE06's gap passes into these energies. Stiff modes rule the phonons' mean energy, so the Huang–Rhys factor is a lower bound. This isn't the light of a transition within Mo's own d or f shells, which wasn't calculated. This hybrid's light, as it's calculated here, wasn't checked against measurement.", "Where Mo has a partly filled d or f shell, its levels are less sure, since its starting structures and spins come from semilocal functionals, and a hybrid too can misplace such a shell.", "HSE06 often makes so wide a gap too narrow, by a few tenths of an eV or, in the widest, by over 2 eV, so levels may lie further from one edge or both than is given, and one just inside the true gap may be missed."], "on DD-RSH-CAM": ["Our DFT code then relaxed the perfect cell and five of the defect's structures in DD-RSH-CAM, on the same lattice. The perfect cell's atoms hardly moved. The valence-band top and the gap of 6.73 eV are DD-RSH-CAM's by our DFT code for the crystal's own cell, whose atoms were relaxed likewise, but on a k-mesh and with its symmetry kept. That narrowed the gap by 0.01 eV. The 4f electrons of Dy are held in the core, so any band edge, level or trapping that they would bring is left out. DD-RSH-CAM's share of exact exchange falls from 100% at short range to 25% at long range, which is the inverse of the crystal's electronic permittivity, and is half way between at 0.3 Å.", "At each structure's end our DFT code searched for a lower electronic state, with the net spin free. The atoms were held in that search, so it can miss a state that is lower only once they have moved. For the states that count it found none more than 0.03 eV lower.", "With r²SCAN, VASP also relaxed the states that are stable or nearly so in a larger supercell, of 160 atoms whose images lie 15.0 Å apart, and corrected them likewise. That changed their energies by −0.01 eV at +3, −0.02 eV at +2, 0.00 eV at +1, 0.00 eV at 0 and +0.02 eV at −1. DD-RSH-CAM wasn't run in that cell, and its energies at those charges are given the same changes. Any other charge takes the change of the nearest one that was repeated.", "As the Fermi level rises through the gap, the defect's charge goes from +3 to +2, then +1, then 0, then −1. (+3/+2) lies 2.47 eV above the valence-band top and 4.25 eV below the conduction-band bottom. (+2/+1) lies 3.30 eV above the valence-band top and 3.42 eV below the conduction-band bottom. (+1/0) lies 4.03 eV above the valence-band top and 2.69 eV below the conduction-band bottom. (0/−1) lies 6.56 eV above the valence-band top and 0.16 eV below the conduction-band bottom.", "Counting from the valence-band top, the study from r²SCAN's energies, in HSE06's gap of 5.5 eV, has (+3/+2) at 2.08 eV; (+2/+1) at 2.78 eV; (+1/0) at 3.29 eV; (0/−1) at 5.43 eV. That puts (+3/+2) 3.37 eV, (+2/+1) 2.68 eV, (+1/0) 2.16 eV and (0/−1) 0.03 eV below HSE06's conduction-band bottom.", "At a charge of +3, it has 6 O at 1.91 Å, where Dy had 6 O at 2.28 Å. At a charge of +2, with one unpaired electron and 81% of the atoms' spin on one Mo, it has 6 O at 1.98 Å, where Dy had 6 O at 2.28 Å. At a charge of +1, with two unpaired electrons and 83% of the atoms' spin on one Mo, it has 6 O at 2.03 to 2.11 Å, where Dy had 6 O at 2.28 Å. At a charge of 0, with three unpaired electrons and 84% of the atoms' spin on one Mo, it has 6 O at 2.16 Å, where Dy had 6 O at 2.28 Å. At a charge of −1, with two unpaired electrons and 69% of the atoms' spin on one Mo, it has 6 O at 2.16 to 2.19 Å, where Dy had 6 O at 2.28 Å.", "The defect's own relaxation in DD-RSH-CAM gained 0.20 eV at +3, 0.12 eV at +2, 0.08 eV at +1, 0.04 eV at 0 and 0.14 eV at −1.", "At a charge of +2 the defect can capture an electron from the conduction-band bottom, which frees 3.42 eV. The atoms then move, by 1.4 amu^½ Å in mass-weighted distance, and give 1.12 eV to phonons, so the emission peaks at 2.31 eV. Of that relaxation, 0.33 eV is the correction for the cell's size, mostly for the ions' polarisation beyond it. The motion and its forces are only those within the cell. By the forces that set off that motion, the phonons' mean energy is 81 meV, and so the Huang–Rhys factor is 14. That makes the band 0.71 eV wide at half its height in the cold, and 0.74 eV at 300 K. The two states' parabolas cross 1.2 eV up, which is the classical barrier to capture without light. Any error in DD-RSH-CAM's gap passes into these energies. Stiff modes rule the phonons' mean energy, so the Huang–Rhys factor is a lower bound. This isn't the light of a transition within Mo's own d or f shells, which wasn't calculated. This hybrid's light, as it's calculated here, wasn't checked against measurement.", "Where Mo has a partly filled d or f shell, its levels are less sure, since its starting structures and spins come from semilocal functionals, and a hybrid too can misplace such a shell.", "In our tests on oxides of Zn, Cd or main-group metals, DD-RSH-CAM's gap was usually wider than the measured one, in nine of them by 0.7 eV on average. So this gap may be too wide, and levels may lie nearer one edge or both than is given."]}, "run_times": ["HSE06 single point, with a search for lower states, in our DFT code, 2 runs (80 atoms): 390 to 2,973 s each on 8 vCPUs (AMD EPYC).", "HSE06 relaxation, with a search for lower states, in our DFT code, 6 runs (80 atoms): 262 to 3,681 s each on 8 vCPUs (AMD EPYC, Intel Xeon).", "HSE06 band edges of the host in our DFT code (40 atoms): 62 s on 16 vCPUs (AMD EPYC).", "HSE06 relaxation of the host's own cell in our DFT code (40 atoms): 125 s on 8 vCPUs (AMD EPYC).", "HSE06 band edges of the host in our DFT code (40 atoms): 200 s on 8 vCPUs (Intel Xeon).", "DD-RSH-CAM single point, with a search for lower states, in our DFT code, 2 runs (80 atoms): 574 to 7,776 s each on 8 vCPUs (AMD EPYC, Intel Xeon).", "DD-RSH-CAM relaxation, with a search for lower states, in our DFT code, 6 runs (80 atoms): 232 to 5,559 s each on 8 vCPUs (AMD EPYC, Intel Xeon).", "DD-RSH-CAM band edges of the host in our DFT code (40 atoms): 78 s on 16 vCPUs (AMD EPYC).", "DD-RSH-CAM relaxation of the host's own cell in our DFT code (40 atoms): 244 s on 8 vCPUs (AMD EPYC).", "DD-RSH-CAM band edges of the host in our DFT code (40 atoms): 572 s on 8 vCPUs (Intel Xeon).", "HSE06 single point of a reference in our DFT code, 2 runs (1 to 2 atoms): 21 to 31 s each on 8 vCPUs (AMD EPYC).", "r²SCAN single point, with a search for lower states, in our DFT code, 6 runs (80 atoms): 59 to 315 s each on 8 vCPUs (AMD EPYC, Intel Xeon).", "r²SCAN single point of a reference in our DFT code, 2 runs (1 to 2 atoms): 4 s each on 8 vCPUs (AMD EPYC).", "G₀W₀ of the host in our DFT code (40 atoms): 27 s on 16 vCPUs (Intel Xeon).", "G₀W₀ of a doped supercell in our DFT code (80 atoms): 74 s on 16 vCPUs (Intel Xeon)."]}